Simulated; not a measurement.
{"formula": "PbLaO2Cl", "space_group": "P2_1/m", "property": "effective masses", "method": {"name": "r²SCAN without spin–orbit coupling or phonons, as the bare bands' conductivity masses, averaged over each edge's carriers at 300 K", "program": "The DFT code and BoltzTraP2 26.3.1", "known_error": "Without spin–orbit coupling, masses in compounds of Tl, Pb, Bi, Po or At can be far off, and in our tests on two lead chalcogenides were about four times the measured ones or more."}, "notes": ["A carrier's mass is the harmonic mean over directions.", "The distance to the next band is the least at one k-point, among the states within 0.1 eV of the edge.", "Spin–orbit coupling on its heavy atoms can change the masses markedly.", "Coordinates of k are in the reciprocal axes of the conventional cell.", "The remaining notes are on the crystal's structure and ground state.", "The gap in r²SCAN is typically 20 to 30% too narrow, by our tests.", "With spin–orbit coupling a gap in r²SCAN is usually too narrow, so it needn't be nearer the real one than the gap without."], "caution": "Some of these results are doubtful; see the notes after them.", "structure": {"cell": {"a": 6.971, "b": 4.098, "c": 8.363, "beta": 108}, "sites": [["Pb", "2e", 0.1815, 0.25, 0.4316], ["La", "2e", 0.1672, 0.25, 0.9083], ["O", "2e", 0.0071, 0.25, 0.1228], ["O", "2e", 0.9976, 0.25, 0.6196], ["Cl", "2e", 0.5585, 0.25, 0.1959]], "relaxed_in": "r²SCAN", "starting_structure": "a calculated one from the Alexandria database"}, "values": {"electron_mass_mₑ": 1.0, "electron_masses_by_direction_mₑ": {"along b": 0.62, "at 4° from c": 0.87, "at 4° from the normal to the bc plane": 4.4}, "electron_density_of_states_mass_mₑ": 1.3, "effective_density_of_conduction_states_at_300_K_per_cm3": 3.7e+19, "conduction_bottom_at": "zone-boundary point k = (0, 0, 0.5)", "distance_to_the_next_conduction_band_eV": 0.02, "hole_mass_mₑ": 2.0, "hole_masses_by_direction_mₑ": {"at 18° from a": 1.2, "along b": 2.5, "at 18° from the normal to the ab plane": 3.4}, "hole_density_of_states_mass_mₑ": 2.0, "effective_density_of_valence_states_at_300_K_per_cm3": 6.9e+19, "valence_top_at": "Γ", "distance_to_the_next_valence_band_eV": 0.71}, "ground_state": {"method": "r²SCAN", "program": "dft", "energy_above_hull_meV_per_atom": 24, "magnetic_order": "none"}, "notes_on_the_results": {"notes": ["HSE06 puts the conduction bottom near k = (0.15, 0, −0.37), so the electrons' masses may differ from these."]}, "run_times": {"this_property": ["r²SCAN single point with band energies (10 atoms, 48 k-points, bands at 72 k-points): 26 s on 4 vCPUs (Intel Xeon).", "r²SCAN single point with band energies, 4 runs (10 atoms, 48 k-points): from 14 s (bands at 320 k-points) to 20 s (bands at 288 k-points) on 16 vCPUs (Intel Xeon), summing to 71 s.", "BoltzTraP2, band interpolation and Boltzmann transport (10 atoms, 3 bands, 575 irreducible k-points): 5 s on 4 vCPUs (AMD EPYC).", "Together these used 21 vCPU-minutes."]}}